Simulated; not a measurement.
{"material": "amorphous SiO₂/largely crystalline HfO₂ with an oxide layer of 75% Gd and 25% Lu", "family": "dipole layers between amorphous silica and largely crystalline hafnia", "design": {"dopant": "Gd", "codopant": "Lu", "share": 25}, "added_cations_1e14_per_cm2": {"Gd": 5.44, "Lu": 1.81}, "method": "Learned potentials made this structure. NEP89 quenched the two films, and PET-MAD relaxed them, and then, with every mass set to 25 u, melted the middle of the stack at 5000 K, held it at 3200 K for 4.5 ps, cooled it to 1400 K in 9 ps and then to 100 K, and relaxed it. r²SCAN in VASP at 420 eV (PAW, Γ point, dipole correction) then relaxed it for up to 12 steps, towards 0.12 eV/Å. Atoms tagged 0 stayed where the potentials put them, and those tagged 2 moved as one body. A threshold shift is the vacuum step of a blank, which is the same stack with a layer of HfO₂, less this stack's. The learned potential is poor for open 4f shells, so it melted Y in place of Gd, and only the DFT relaxation tells the two apart. There Gd is trivalent, with its 4f electrons held in the core, so their levels are left out of the gap. Our DFT code has no PAW file of Eu, Gd or Yb with 4f in the core, so VASP calculated these cells. The undoped ones are our DFT code's.", "check_against_measurements": "This method missed its check: for six elements, differences between mean shifts were 0.32 V off, where 0.25 was allowed and predicting no change gives 0.44. That supports a large change's direction, and not its size. The other quantities are unchecked. Measured with Gd alone, in other stacks: about −0.35 V from a cap of unknown dose, though +0.11 V without the gate's silicon overlayer (Caraveo-Frescas et al., Applied Physics Letters, 2012). No measured shift was compared for Lu.", "limits": "There is no silicon channel, gate metal or fixed charge, and the layer was put at the interface by hand. The potentials have no explicit long-range electrostatics. PET-MAD's energies favour large dipoles more than r²SCAN's do, so it probably exaggerates differences between layers. The slab's free faces can set its gap. The melt's height is fixed by an assumed volume for each oxide, which the added thickness mostly repeats.", "note": "This is one small glass. Its step scatters from glass to glass by 0.6 to 1.2 V, depending on the layer, so only the mean of many is a prediction. A state's shares are of its weight inside VASP's PAW spheres, and another division would give other shares.", "zero_of_the_shifts": "The blank only adds HfO₂ to HfO₂, which should shift nothing, yet its vacuum step lies 0.26 ± 0.05 V from that of the stack with no layer, for an unknown cause. So the zero of these shifts is unsure by about that much, and those from the blank were mostly more negative than the measured ones.", "threshold_shift_of_all_cells_V": {"mean": -0.464, "standard_error": 0.085, "cells": 128, "mean_from_the_stack_with_no_layer": -0.2}, "r2SCAN": {"vacuum_step_hafnia_less_silica_eV": -1.104, "slab_gap_eV": 4.006, "highest_filled_state_shares": {"O": 0.87, "Si": 0.0, "Hf": 0.0, "Gd": 0.1, "Lu": 0.02}, "lowest_empty_state_shares": {"O": 0.14, "Si": 0.0, "Hf": 0.86, "Gd": 0.0, "Lu": 0.0}, "threshold_shift_V": -0.31, "largest_force_left_eV_per_angstrom": 0.41, "dopants": {"Gd": {"effective_coordination_number": 5.01, "oxygen_bond_angstrom": 2.287, "share_of_its_oxygens_on_Si": 0.22, "share_of_its_oxygens_on_Hf": 0.7}, "Lu": {"effective_coordination_number": 5.06, "oxygen_bond_angstrom": 2.171, "share_of_its_oxygens_on_Si": 0.11, "share_of_its_oxygens_on_Hf": 0.78}}, "Si_O_Si_bridges": 45, "oxygens_on_one_Si": 6, "O_O_bonds": 0}, "structure_from_the_learned_potentials": {"cell_angstrom": [10.5, 10.5, 29.0], "elements": "O O O O O Si Si O Si Si Si O Si Si O O O Si O Si Si O O Si Si Si O O O O O Si O O O O O O O O Si O O O Si O O O O O O O O Si O O O Si Si O Si Si Si O Si O Si O O O O O Hf O O O Hf O Hf O O O O O O O Hf O O O Hf Hf O O O O Hf O O O O O O Hf Hf O Hf O Hf O O Hf O O Hf Hf O O Hf O Hf O Hf O Hf O Hf O O Hf O Hf O O Hf O O O O O O O Hf Hf O O O Gd Gd O O O Gd Gd Gd Lu O O Gd O Lu O O O", "tags": "10101100000011110010110100110001001100111010000101011100101101001011011021122222121211221221222121211111111222211122211221121112221212122121121111111111111111111111", "positions_angstrom": [[0.616, 5.865, 12.193], [6.463, 9.793, 5.173], [8.629, 6.681, 11.717], [7.145, 3.904, 5.554], [5.154, 3.216, 13.405], [9.407, 0.829, 8.954], [5.062, 9.721, 6.011], [4.737, 3.018, 6.097], [2.286, 0.317, 6.091], [1.471, 7.931, 7.36], [6.609, 5.971, 8.446], [3.157, 4.156, 7.827], [2.194, 5.813, 11.802], [10.054, 7.112, 12.338], [1.18, 8.076, 8.941], [4.39, 8.187, 15.212], [5.326, 6.929, 8.072], [5.747, 4.28, 6.289], [2.819, 7.314, 12.035], [3.699, 2.698, 7.287], [0.778, 9.056, 10.154], [5.422, 3.283, 10.776], [3.79, 0.089, 5.455], [6.221, 3.282, 12.224], [8.681, 3.822, 6.122], [6.807, 9.943, 8.44], [10.207, 10.17, 9.721], [4.508, 9.225, 12.078], [4.597, 8.189, 5.901], [6.177, 4.528, 7.84], [0.676, 4.201, 8.466], [4.356, 2.274, 10.08], [8.748, 3.639, 7.742], [8.982, 10.395, 5.234], [9.842, 7.594, 13.823], [6.786, 5.96, 10.022], [1.889, 9.407, 6.802], [8.011, 6.479, 7.726], [9.803, 2.221, 9.665], [7.776, 0.657, 8.981], [2.199, 4.172, 9.18], [4.516, 2.015, 8.506], [7.291, 2.09, 12.448], [9.978, 0.842, 7.45], [9.97, 1.032, 5.834], [5.452, 10.163, 7.55], [8.366, 7.775, 5.411], [2.803, 2.901, 10.122], [2.732, 6.909, 7.108], [2.196, 9.626, 10.734], [0.962, 0.732, 5.227], [0.116, 8.294, 11.389], [3.072, 1.211, 14.851], [2.841, 8.942, 12.063], [9.45, 2.54, 5.475], [2.49, 1.681, 6.964], [6.912, 10.136, 12.143], [7.912, 9.303, 5.752], [5.627, 10.029, 11.161], [6.179, 9.31, 9.812], [9.066, 6.73, 6.466], [7.928, 5.431, 11.036], [4.341, 6.862, 6.762], [4.889, 5.607, 5.857], [7.478, 0.699, 13.275], [9.337, 5.275, 5.784], [9.708, 3.707, 9.032], [4.735, 0.868, 10.832], [0.046, 7.358, 6.796], [2.318, 5.416, 10.209], [9.046, 4.616, 10.182], [7.828, 9.237, 7.386], [9.49, 9.38, 22.287], [8.948, 0.644, 13.979], [6.957, 2.785, 16.556], [0.103, 0.63, 22.008], [6.822, 7.629, 23.378], [5.671, 2.38, 23.817], [4.231, 2.378, 22.298], [2.862, 9.371, 23.76], [9.247, 9.413, 20.088], [0.418, 5.88, 23.823], [5.589, 5.703, 16.238], [5.671, 5.883, 23.817], [3.048, 4.894, 12.804], [9.252, 2.31, 20.13], [6.823, 4.13, 23.383], [2.861, 5.874, 23.771], [1.379, 5.843, 19.874], [0.104, 4.128, 22.011], [9.488, 2.38, 22.29], [0.029, 2.347, 18.334], [2.825, 0.628, 21.812], [5.351, 4.128, 22.001], [2.862, 2.37, 23.776], [3.94, 4.187, 18.138], [9.489, 5.88, 22.286], [3.949, 2.374, 20.118], [0.419, 2.377, 23.827], [10.253, 2.256, 16.267], [6.712, 2.292, 19.665], [3.979, 5.915, 20.115], [0.106, 9.631, 16.216], [5.215, 9.311, 18.585], [3.19, 3.01, 13.939], [6.594, 0.229, 17.836], [10.372, 5.882, 18.433], [5.352, 7.626, 21.992], [4.234, 5.876, 22.297], [2.828, 7.616, 21.811], [8.11, 2.384, 23.755], [7.945, 7.797, 19.687], [9.152, 7.722, 18.109], [1.148, 4.175, 17.931], [1.571, 7.625, 23.396], [1.569, 4.125, 23.403], [8.079, 4.13, 21.798], [6.358, 7.505, 18.499], [4.972, 5.975, 18.125], [8.078, 0.634, 21.798], [6.819, 0.63, 23.381], [8.983, 5.91, 20.076], [2.631, 0.68, 19.655], [8.11, 9.38, 23.748], [2.63, 4.117, 19.654], [1.234, 0.689, 18.125], [7.817, 0.585, 19.655], [2.826, 4.118, 21.819], [0.42, 9.378, 23.824], [4.236, 9.376, 22.289], [3.982, 9.352, 20.188], [1.571, 0.626, 23.399], [1.804, 6.286, 15.277], [0.107, 7.63, 22.002], [7.899, 3.919, 19.781], [5.671, 9.38, 23.81], [8.111, 5.884, 23.75], [1.488, 9.36, 19.806], [8.081, 7.628, 21.795], [6.673, 9.444, 20.047], [9.162, 0.634, 18.136], [5.349, 0.63, 21.996], [0.085, 9.45, 18.276], [2.512, 7.596, 19.66], [6.483, 0.482, 14.564], [2.3, 9.608, 13.41], [1.457, 2.449, 19.838], [8.079, 1.0, 16.168], [0.769, 0.814, 14.726], [9.801, 5.688, 16.374], [3.996, 0.465, 18.15], [6.618, 4.855, 18.593], [4.4, 10.032, 14.411], [5.228, 2.328, 18.046], [7.588, 4.783, 16.541], [0.233, 7.548, 15.65], [1.174, 2.889, 14.003], [7.158, 4.617, 12.205], [3.858, 6.191, 14.747], [1.094, 7.553, 17.992], [1.012, 4.288, 15.7], [3.84, 7.726, 18.126], [9.11, 4.05, 18.216], [3.187, 4.079, 15.497]]}, "structure_after_r2SCAN": {"cell_angstrom": [10.5, 10.5, 29.0], "elements": "O O O O O Si Si O Si Si Si O Si Si O O O Si O Si Si O O Si Si Si O O O O O Si O O O O O O O O Si O O O Si O O O O O O O O Si O O O Si Si O Si Si Si O Si O Si O O O O O Hf O O O Hf O Hf O O O O O O O Hf O O O Hf Hf O O O O Hf O O O O O O Hf Hf O Hf O Hf O O Hf O O Hf Hf O O Hf O Hf O Hf O Hf O Hf O O Hf O Hf O O Hf O O O O O O O Hf Hf O O O Gd Gd O O O Gd Gd Gd Lu O O Gd O Lu O O O", "tags": "10101100000011110010110100110001001100111010000101011100101101001011011021122222121211221221222121211111111222211122211221121112221212122121121111111111111111111111", "positions_angstrom": [[0.591, 5.868, 12.173], [6.463, 9.793, 5.173], [8.591, 6.662, 11.786], [7.145, 3.904, 5.554], [5.101, 3.128, 13.316], [9.39, 0.844, 8.948], [5.062, 9.721, 6.011], [4.737, 3.018, 6.097], [2.286, 0.317, 6.091], [1.471, 7.931, 7.36], [6.609, 5.971, 8.446], [3.157, 4.156, 7.827], [2.17, 5.831, 11.783], [10.038, 7.121, 12.334], [1.168, 8.08, 8.933], [4.368, 8.285, 15.252], [5.326, 6.929, 8.072], [5.747, 4.28, 6.289], [2.766, 7.342, 12.025], [3.699, 2.698, 7.287], [0.74, 9.06, 10.132], [5.425, 3.29, 10.718], [3.79, 0.089, 5.455], [6.204, 3.254, 12.171], [8.681, 3.822, 6.122], [6.807, 9.943, 8.44], [10.159, 10.165, 9.711], [4.481, 9.206, 12.02], [4.597, 8.189, 5.901], [6.177, 4.528, 7.84], [0.676, 4.201, 8.466], [4.344, 2.272, 10.073], [8.748, 3.639, 7.742], [8.982, 10.395, 5.234], [9.881, 7.648, 13.811], [6.797, 5.975, 10.021], [1.889, 9.407, 6.802], [8.011, 6.479, 7.726], [9.794, 2.23, 9.667], [7.757, 0.676, 8.966], [2.196, 4.176, 9.175], [4.516, 2.015, 8.506], [7.288, 2.07, 12.363], [9.978, 0.842, 7.45], [9.97, 1.032, 5.834], [5.452, 10.163, 7.55], [8.366, 7.775, 5.411], [2.794, 2.901, 10.115], [2.732, 6.909, 7.108], [2.155, 9.649, 10.698], [0.962, 0.732, 5.227], [0.068, 8.274, 11.339], [3.048, 1.27, 14.842], [2.813, 8.969, 12.021], [9.45, 2.54, 5.475], [2.49, 1.681, 6.964], [6.902, 10.106, 12.112], [7.912, 9.303, 5.752], [5.611, 10.02, 11.137], [6.173, 9.297, 9.796], [9.066, 6.73, 6.466], [7.92, 5.428, 11.046], [4.341, 6.862, 6.762], [4.889, 5.607, 5.857], [7.495, 0.693, 13.206], [9.337, 5.275, 5.784], [9.705, 3.718, 9.036], [4.725, 0.87, 10.83], [0.046, 7.358, 6.796], [2.31, 5.428, 10.194], [9.048, 4.64, 10.18], [7.828, 9.237, 7.386], [9.406, 9.42, 22.194], [8.973, 0.661, 13.879], [6.959, 2.806, 16.486], [0.019, 0.671, 21.915], [6.737, 7.67, 23.285], [5.586, 2.42, 23.724], [4.146, 2.419, 22.205], [2.778, 9.412, 23.667], [9.183, 9.446, 20.01], [0.334, 5.921, 23.73], [5.536, 5.74, 16.199], [5.586, 5.924, 23.724], [3.028, 4.906, 12.775], [9.192, 2.361, 20.066], [6.738, 4.171, 23.29], [2.777, 5.915, 23.678], [1.324, 5.885, 19.803], [0.019, 4.169, 21.918], [9.403, 2.421, 22.197], [-0.013, 2.388, 18.282], [2.741, 0.669, 21.72], [5.266, 4.169, 21.909], [2.778, 2.411, 23.683], [3.882, 4.243, 18.082], [9.405, 5.921, 22.193], [3.882, 2.411, 20.036], [0.334, 2.418, 23.734], [10.231, 2.315, 16.219], [6.67, 2.326, 19.562], [3.915, 5.954, 20.044], [-0.017, 9.675, 16.19], [5.177, 9.332, 18.508], [3.172, 3.062, 13.93], [6.574, 0.227, 17.766], [10.336, 5.916, 18.385], [5.268, 7.667, 21.899], [4.149, 5.917, 22.204], [2.744, 7.657, 21.719], [8.025, 2.424, 23.662], [7.9, 7.835, 19.608], [9.111, 7.743, 18.039], [1.11, 4.215, 17.876], [1.486, 7.666, 23.304], [1.484, 4.166, 23.31], [7.994, 4.17, 21.706], [6.314, 7.529, 18.445], [4.942, 6.001, 18.09], [7.994, 0.675, 21.705], [6.735, 0.671, 23.288], [8.929, 5.947, 19.999], [2.592, 0.714, 19.569], [8.025, 9.421, 23.655], [2.568, 4.155, 19.579], [1.195, 0.725, 18.054], [7.749, 0.618, 19.582], [2.742, 4.158, 21.726], [0.335, 9.418, 23.732], [4.151, 9.417, 22.196], [3.92, 9.387, 20.102], [1.486, 0.667, 23.306], [1.764, 6.33, 15.277], [0.022, 7.671, 21.91], [7.855, 3.949, 19.7], [5.586, 9.42, 23.718], [8.026, 5.924, 23.657], [1.438, 9.404, 19.736], [7.996, 7.668, 21.703], [6.615, 9.475, 19.973], [9.142, 0.692, 18.117], [5.264, 0.671, 21.903], [0.031, 9.503, 18.24], [2.462, 7.639, 19.577], [6.511, 0.494, 14.5], [2.282, 9.681, 13.348], [1.403, 2.483, 19.764], [8.1, 0.995, 16.108], [0.758, 0.848, 14.678], [9.801, 5.717, 16.312], [3.964, 0.486, 18.081], [6.57, 4.872, 18.517], [4.413, 10.112, 14.351], [5.177, 2.38, 17.935], [7.578, 4.825, 16.45], [0.191, 7.584, 15.664], [1.166, 2.952, 13.95], [7.132, 4.592, 12.187], [3.827, 6.279, 14.702], [1.045, 7.602, 17.939], [0.983, 4.321, 15.66], [3.804, 7.743, 18.066], [9.082, 4.093, 18.158], [3.145, 4.125, 15.475]]}, "run_times": ["melt and quench of 2 cells with the learned potential PET-MAD, 64 runs (164 atoms): 1,991 to 5,593 s each on 4 vCPUs (AMD EPYC, Intel Xeon).", "r²SCAN relaxation in VASP, 128 runs (164 atoms): 2,190 to 6,919 s each on 16 vCPUs (AMD EPYC, Intel Xeon).", "a step, with no result as it stopped with an error, 8 runs: 3,705 to 4,633 s each on 16 vCPUs (AMD EPYC, Intel Xeon)."]}